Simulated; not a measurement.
{"material": "HfO2 with uncompensated vacancies on 3.12% of the O sites, as a (111) film at -2% biaxial strain", "wanted": "its permittivity, stiffness and piezoelectric constants", "series": ["HfO2 with n uncompensated anion vacancies, in a cell of 32 formula units, as a (111) film at -2% strain: the number n changes", "Fluorite oxides with 2 uncompensated anion vacancies, in a cell of 32 formula units, as a (111) film at -2% strain: the host changes", "HfO2 with 2 uncompensated anion vacancies, in a cell of 32 formula units, as a (111) film: the strain changes"], "method": "Plane-wave PAW DFT in our DFT code, at 0 K, in a neutral periodic cell of 32 formula units, Hf32O62, with a smooth cutoff centred at 570 eV (510 in HSE06). Structures were searched with the learned potential PET-MAD, and relaxed on the forces of r²SCAN+rVV10. Vacancies and guest anions are on the lowest sites that a search of each stress-free phase found. The search for the tetragonal phase leans against forms in which Hf and Zr lose their eighth bond, so such a form can lie lower. The film is a bulk cell with no surfaces, whose plane is held at this strain from the same composition's stress-free polar phase (positive is tensile). It can stretch and shear out of that plane. The other phases are clamped to that plane, each in the lowest of the orientations that fit it best. One that wasn't found may last in an orientation that fits less well. Values in r²SCAN, PBEsol and LDA are each relaxed again in that functional, on its own lattice. Gaps are between the last filled and the first empty level on four k-points that include Γ, after a search for lower electronic states, and HSE06's are on the r²SCAN+rVV10 structures. Optical permittivities and Born charges are by perturbation theory, on k-points that our DFT code refines. The ions' harmonic response, the stiffness and the Berry phases are by finite differences on the k-point (¼, ¼, ¼).", "definitions": "Permittivities are relative and at fixed strain, stiffnesses are at fixed field, and piezoelectric constants are the proper ones. All are those of one domain, with no part from moving walls, hopping defects or a change of phase. Axes 1, 2 and 3 are x, y and z, which lie along or near each cell's a, b and c. In the polar phase a is the long axis, and c points along the polarisation as counted from the fluorite structure. The tetragonal phase has a cell like the fluorite's, and its fourfold axis is that of its largest shift, which is usually a. d33f is along the normal of the film, with the plane across it clamped. A mean is a third of the trace. Stiffnesses are the slopes of the stress in the strained state, and C13 is that of σ3. The effective polar frequency is that at which one vibration with all the Born charges' strength would give the ions' part of the permittivity. The shifts are means along axis 3, for a field or a strain along it, and linearity is tested only there. Coordinations are Hoppe's effective ones.", "known_errors": ["Mean errors of r²SCAN+rVV10 against measurements at room temperature, with marks that were set beforehand: monoclinic and polar fluorites' static permittivity, 17% on 4 values (mark 25%); bulk yttria-stabilised zirconia's static permittivity, 21% on 4 values (mark 20%) and 44% on 1 change with doping, which misses; doped tetragonal and cubic films' static permittivity, 41% on 6 values (mark 25%), which misses; yttria-stabilised zirconia's optical permittivity, 9% on 1 value (mark 10%).", "For HfO2 and its alloys alone, the sizes were off by these amounts: static permittivity −31 to +145% (8 values).", "For ZrO2 and its alloys alone, the sizes were off by these amounts: static permittivity −11 to +27% (6 values); optical permittivity +9% (1 value).", "Laboratories differ by up to about half on these permittivities. Stiffnesses, piezoelectric constants, strained films and uncompensated vacancies weren't checked against measurements.", "Against denser k-meshes, in one or two doped cells, the semilocal permittivities, stiffnesses and e33 moved by 0.2% at most, and the shears' e by under 2%, but the one k-point splits tetragonal HfO2's two equal principal values by up to 6%.", "In 16 polar cells VASP, along our DFT code's patterns of shifts, differed on average by 2.9% in the ions' part of ε33, 3.7% in e33 and 0.6% in C33.", "In 3 doped hafnias, the standard deviation between two or three quasi-random arrangements was 0 to 2% in the monoclinic phase's mean static permittivity, 1 to 5% in the polar one's, 18 to 39% in the tetragonal one's and 7 to 43% in e33.", "In 5 doped zirconias, the standard deviation between two or three quasi-random arrangements was 0 to 1% in the monoclinic phase's mean static permittivity, 1 to 10% in the polar one's, 2 to 7% in the tetragonal one's and 3 to 32% in e33."], "doubts": ["Some of these results are doubtful; see the notes after them."], "phases": {"polar orthorhombic (Pca2₁)": {"mean_static_permittivity": {"r²SCAN+rVV10": 20.2, "r²SCAN": 20.7, "PBEsol": 21.4, "LDA": 20.5}, "static_permittivity_normal_to_the_film": {"r²SCAN+rVV10": 21.4, "r²SCAN": 22.0, "PBEsol": 22.8, "LDA": 21.6}, "static_permittivity_11_22_33": {"r²SCAN+rVV10": [18.2, 21.6, 20.9], "r²SCAN": [18.6, 22.3, 21.3], "PBEsol": [19.3, 23.3, 21.6], "LDA": [18.6, 22.3, 20.6]}, "mean_optical_permittivity": {"r²SCAN+rVV10": 5.09, "r²SCAN": 5.06, "PBEsol": 5.54, "LDA": 5.58}, "e33_C_per_m2": {"r²SCAN+rVV10": -2.08, "r²SCAN": -1.84, "PBEsol": -2.0, "LDA": -2.26}, "e31_C_per_m2": {"r²SCAN+rVV10": -1.12, "r²SCAN": -1.23, "PBEsol": -1.09, "LDA": -0.96}, "e32_C_per_m2": {"r²SCAN+rVV10": -1.52, "r²SCAN": -1.46, "PBEsol": -1.46, "LDA": -1.47}, "e15_C_per_m2": {"r²SCAN+rVV10": -0.09, "r²SCAN": -0.12, "PBEsol": -0.09, "LDA": -0.05}, "e24_C_per_m2": {"r²SCAN+rVV10": 0.7, "r²SCAN": 0.71, "PBEsol": 0.75, "LDA": 0.77}, "d33f_pm_per_V": {"r²SCAN+rVV10": -2.41, "r²SCAN": -2.5, "PBEsol": -2.42, "LDA": -2.23}, "C11_C22_C33_GPa": {"r²SCAN+rVV10": [450, 417, 371], "r²SCAN": [436, 418, 383], "PBEsol": [428, 396, 355], "LDA": [459, 413, 356]}, "C23_C13_C12_GPa": {"r²SCAN+rVV10": [137, 139, 188], "r²SCAN": [138, 134, 178], "PBEsol": [134, 136, 181], "LDA": [140, 150, 199]}, "C44_C55_C66_GPa": {"r²SCAN+rVV10": [102, 110, 152], "r²SCAN": [100, 104, 147], "PBEsol": [94, 102, 143], "LDA": [99, 111, 154]}, "gap_eV": {"r²SCAN+rVV10": 1.68, "r²SCAN": 1.66, "PBEsol": 1.38, "LDA": 1.36, "HSE06": 2.27}, "lattice_constants_A": {"r²SCAN+rVV10": [5.181, 4.976, 4.989], "r²SCAN": [5.194, 4.989, 5.008], "PBEsol": [5.178, 4.976, 4.989], "LDA": [5.135, 4.936, 4.942]}, "what_explains_them_in_r²SCAN+rVV10": {"angles_deg": [88.6, 88.6, 88.7], "volume_per_cation_site_A3": 32.13, "density_g_per_cm3": 10.827, "by_element": {"Hf": {"coordination": 6.6, "bond_A": 2.114, "bader_charge_e": 2.65, "mean_born_charge_e": 5.13, "shift_against_O_pm_per_MV_per_cm": 0.65, "shift_against_O_pm_per_percent_of_strain": -1.4}, "O": {"coordination": 3.4, "bond_A": 2.113, "bader_charge_e": -1.36, "mean_born_charge_e": -2.65}}, "mean_stress_in_the_plane_GPa": -9.0, "anions'_mean_polar_shift_A": 0.317, "vacancies'_and_guest_anions'_sites": [{"what": "anion vacancy", "bonded_sites": ["Hf", "Hf", "Hf", "Hf"], "nearest_vacancy_A": 2.6}, {"what": "anion vacancy", "bonded_sites": ["Hf", "Hf", "Hf", "Hf"], "nearest_vacancy_A": 2.6}], "effective_polar_frequency_per_cm": 329, "ions'_part_of_the_permittivity_33": {"linear": 16.0, "between fields of ±1 MV/cm": 16.0}, "with_the_ions_clamped": {"e33_C_per_m2": 0.62, "C33_GPa": 460}, "ions'_part_of_e33_C_per_m2": {"linear": -2.71, "between strains of ±0.5%": -2.71}}}, "tetragonal (P4₂/nmc)": {"orientation": "It has its fourfold axis at about 55° to the film's normal.", "mean_static_permittivity": {"r²SCAN+rVV10": 22.2, "r²SCAN": 22.8, "PBEsol": 23.1, "LDA": 22.3}, "static_permittivity_normal_to_the_film": {"r²SCAN+rVV10": 18.5, "r²SCAN": 18.4, "PBEsol": 18.9, "LDA": 19.2}, "static_permittivity's_principal_values": {"r²SCAN+rVV10": [15.9, 21.2, 29.4], "r²SCAN": [15.9, 21.3, 31.1], "PBEsol": [16.7, 21.7, 31.0], "LDA": [16.6, 21.8, 28.6]}, "mean_optical_permittivity": {"r²SCAN+rVV10": 4.97, "r²SCAN": 4.93, "PBEsol": 5.41, "LDA": 5.49}, "gap_eV": {"r²SCAN+rVV10": 1.49, "r²SCAN": 1.51, "PBEsol": 1.12, "LDA": 1.02, "HSE06": 2.09}, "lattice_constants_A": {"r²SCAN+rVV10": [5.238, 5.084, 5.086], "r²SCAN": [5.268, 5.1, 5.102], "PBEsol": [5.242, 5.091, 5.092], "LDA": [5.172, 5.045, 5.046]}, "share_of_Hf_and_Zr_with_eight_bonds_of_those_that_vacancies_allow": {"r²SCAN+rVV10": 0.0, "r²SCAN": 0.0, "PBEsol": 0.0, "LDA": 0.0}, "what_explains_them_in_r²SCAN+rVV10": {"angles_deg": [86.3, 87.0, 86.9], "volume_per_cation_site_A3": 33.7, "density_g_per_cm3": 10.322, "by_element": {"Hf": {"coordination": 6.1, "bond_A": 2.12, "bader_charge_e": 2.65, "mean_born_charge_e": 5.02, "shift_against_O_pm_per_MV_per_cm": 0.84}, "O": {"coordination": 3.2, "bond_A": 2.123, "bader_charge_e": -1.37, "mean_born_charge_e": -2.59}}, "mean_stress_in_the_plane_GPa": 2.4, "anions'_mean_tetragonal_shift_along_a_b_c_A": [0.33, 0.0, 0.0], "vacancies'_and_guest_anions'_sites": [{"what": "anion vacancy", "bonded_sites": ["Hf", "Hf", "Hf", "Hf"], "nearest_vacancy_A": 2.6}, {"what": "anion vacancy", "bonded_sites": ["Hf", "Hf", "Hf", "Hf"], "nearest_vacancy_A": 2.6}], "effective_polar_frequency_per_cm": 294, "ions'_part_of_the_permittivity_33": {"linear": 20.2, "between fields of ±1 MV/cm": 20.2}}}, "monoclinic (P2₁/c)": {"orientation": "It has its long axis (when stress-free) at about 55° to the film's normal, its twofold axis at about 55° to the film's normal and the normal within its acute angle.", "mean_static_permittivity": {"r²SCAN+rVV10": 21.1, "r²SCAN": 20.7, "PBEsol": 21.3, "LDA": 21.5}, "static_permittivity_normal_to_the_film": {"r²SCAN+rVV10": 19.1, "r²SCAN": 19.3, "PBEsol": 20.0, "LDA": 19.5}, "static_permittivity's_principal_values": {"r²SCAN+rVV10": [15.0, 20.2, 28.1], "r²SCAN": [15.0, 20.3, 26.9], "PBEsol": [15.7, 20.8, 27.4], "LDA": [15.5, 20.3, 28.6]}, "mean_optical_permittivity": {"r²SCAN+rVV10": 4.96, "r²SCAN": 4.94, "PBEsol": 5.44, "LDA": 5.5}, "gap_eV": {"r²SCAN+rVV10": 1.52, "r²SCAN": 1.53, "PBEsol": 1.19, "LDA": 1.11, "HSE06": 2.11}, "lattice_constants_A": {"r²SCAN+rVV10": [5.017, 5.32, 5.137], "r²SCAN": [5.031, 5.339, 5.151], "PBEsol": [5.02, 5.321, 5.138], "LDA": [4.977, 5.268, 5.095]}, "what_explains_them_in_r²SCAN+rVV10": {"angles_deg": [83.4, 88.8, 86.7], "volume_per_cation_site_A3": 33.99, "density_g_per_cm3": 10.234, "by_element": {"Hf": {"coordination": 6.2, "bond_A": 2.109, "bader_charge_e": 2.65, "mean_born_charge_e": 5.08, "shift_against_O_pm_per_MV_per_cm": 0.89}, "O": {"coordination": 3.3, "bond_A": 2.113, "bader_charge_e": -1.37, "mean_born_charge_e": -2.62}}, "mean_stress_in_the_plane_GPa": -3.1, "vacancies'_and_guest_anions'_sites": [{"what": "anion vacancy", "bonded_sites": ["Hf", "Hf", "Hf", "Hf"], "nearest_vacancy_A": 4.0}, {"what": "anion vacancy", "bonded_sites": ["Hf", "Hf", "Hf"], "nearest_vacancy_A": 4.0}], "effective_polar_frequency_per_cm": 310, "ions'_part_of_the_permittivity_33": {"linear": 22.2, "between fields of ±1 MV/cm": 22.4}}}}, "changes": {"from": "HfO2 with uncompensated vacancies on 3.12% of the O sites, as a (111) film at 0% biaxial strain", "the polar phase's static permittivity normal to the film": {"r²SCAN+rVV10": 0.3, "r²SCAN": 0.2, "PBEsol": 0.3, "LDA": 0.2, "methods_agree_on_the_sign": "too close to tell"}, "the polar phase's e33, in C/m²": {"r²SCAN+rVV10": -0.43, "r²SCAN": -0.35, "PBEsol": -0.41, "LDA": -0.5, "methods_agree_on_the_sign": "yes"}, "the polar phase's d33 with its plane clamped, in pm/V": {"r²SCAN+rVV10": -0.73, "r²SCAN": -0.73, "PBEsol": -0.78, "LDA": -0.78, "methods_agree_on_the_sign": "yes"}, "the tetragonal phase's static permittivity normal to the film, with its fourfold axis at about 55° to the film's normal": {"r²SCAN+rVV10": -33.2, "r²SCAN": -13.1, "PBEsol": -29.6, "LDA": -51.0, "methods_agree_on_the_sign": "yes", "note": "In at least one method the other case's tetragonal cell is far from its pure phase."}, "the monoclinic phase's static permittivity normal to the film, with its long axis (when stress-free) at about 55° to the film's normal, its twofold axis at about 55° to the film's normal and the normal within its acute angle": {"r²SCAN+rVV10": -0.8, "r²SCAN": -1.1, "PBEsol": -0.8, "LDA": -0.3, "methods_agree_on_the_sign": "yes", "note": "In at least one method the other case's monoclinic cell is far from its pure phase."}}, "r²SCAN+rVV10_structure_of_the_polar_phase": {"cell_A": [[10.361, 0.121, 0.129], [0.11, 9.95, 0.129], [0.11, 0.121, 9.978]], "fractional_positions": {"Hf": "0.9823 0.9927 0.9982; 0.9827 0.9915 0.5014; 0.0176 0.7577 0.7514; 0.0171 0.7592 0.2506; 0.9838 0.4920 0.0003; 0.9841 0.4920 0.4986; 0.0164 0.2575 0.7511; 0.0165 0.2580 0.2507; 0.7637 0.9873 0.7552; 0.7667 0.9899 0.2488; 0.7348 0.7630 0.9953; 0.7316 0.7606 0.5032; 0.7658 0.4904 0.7491; 0.7662 0.4909 0.2487; 0.7324 0.2607 0.0016; 0.7337 0.2589 0.4995; 0.4879 0.9904 0.9954; 0.4836 0.9919 0.5007; 0.5156 0.7597 0.7551; 0.5176 0.7587 0.2491; 0.4841 0.4924 0.9995; 0.4847 0.4929 0.4991; 0.5169 0.2585 0.7504; 0.5164 0.2584 0.2512; 0.2654 0.9887 0.7487; 0.2670 0.9894 0.2480; 0.2330 0.7597 0.0007; 0.2336 0.7602 0.4998; 0.2664 0.4885 0.7490; 0.2658 0.4895 0.2491; 0.2335 0.2591 0.0008; 0.2333 0.2597 0.4994", "O": "0.8791 0.8510 0.6321; 0.8701 0.8518 0.3763; 0.8812 0.8499 0.1176; 0.9334 0.5882 0.8158; 0.8137 0.5865 0.5639; 0.9359 0.5853 0.3117; 0.8130 0.5861 0.0628; 0.8700 0.3522 0.8750; 0.8810 0.3523 0.6250; 0.8703 0.3531 0.3754; 0.8809 0.3523 0.1248; 0.9345 0.0812 0.8110; 0.8126 0.0846 0.5627; 0.9358 0.0839 0.3127; 0.8155 0.0894 0.0682; 0.6286 0.8976 0.6317; 0.6193 0.8967 0.3740; 0.6327 0.8984 0.1181; 0.6898 0.6695 0.8115; 0.5632 0.6634 0.5638; 0.6871 0.6641 0.3156; 0.5635 0.6646 0.0603; 0.6199 0.3971 0.8734; 0.6318 0.3959 0.6251; 0.6191 0.3959 0.3737; 0.6306 0.3975 0.1250; 0.6839 0.1594 0.8211; 0.5627 0.1634 0.5635; 0.6871 0.1626 0.3147; 0.5627 0.1628 0.0650; 0.3698 0.8535 0.8758; 0.3800 0.8508 0.6245; 0.3708 0.8527 0.3748; 0.3822 0.8519 0.1235; 0.4364 0.5833 0.8120; 0.3130 0.5854 0.5635; 0.4361 0.5861 0.3113; 0.3140 0.5863 0.0645; 0.3707 0.3509 0.8753; 0.3811 0.3513 0.6241; 0.3700 0.3540 0.3755; 0.3806 0.3515 0.1247; 0.4390 0.0812 0.8083; 0.3128 0.0857 0.5647; 0.4350 0.0858 0.3141; 0.3150 0.0845 0.0615; 0.1149 0.8930 0.8741; 0.1308 0.8966 0.6250; 0.1191 0.8965 0.3740; 0.1312 0.8968 0.1246; 0.1881 0.6621 0.8157; 0.0624 0.6631 0.5643; 0.1864 0.6633 0.3153; 0.0641 0.6619 0.0653; 0.1187 0.3953 0.8736; 0.1309 0.3956 0.6249; 0.1189 0.3955 0.3738; 0.1313 0.3965 0.1251; 0.1868 0.1616 0.8156; 0.0626 0.1624 0.5639; 0.1875 0.1634 0.3138; 0.0628 0.1637 0.0632"}}, "notes_on_the_results": {"doubts": ["In every method the tetragonal cell has distorted with the cell's own period, and only 0% of the Hf and Zr that could have eight bonds keep them. That can halve its permittivity.", "In every method the monoclinic cell lies 30 to 34% of the way from the pure phase to the tetragonal phase, so its permittivity can be far from an undistorted one's."]}, "run_times": ["one phase's search with PET-MAD, and its r²SCAN+rVV10 relaxations in our DFT code, 3 runs (96 atoms): 83 to 106 s each on 4 vCPUs (AMD EPYC).", "r²SCAN+rVV10 single points in our DFT code with a vacancy on each distinct site, and relaxations with steps from PET-MAD, 6 runs (94 to 95 atoms): 320 to 2,842 s each on 4 vCPUs (AMD EPYC).", "one phase's r²SCAN+rVV10 relaxations in our DFT code as a clamped film, with starts and steps from PET-MAD, 3 runs (94 atoms): 388 to 2,887 s each on 8 vCPUs (AMD EPYC, Intel Xeon).", "r²SCAN+rVV10 relaxations and responses to fields and strains, for 3 phases, in our DFT code (94 atoms): 238 s on one H100.", "the phases relaxed again in r²SCAN, in our DFT code, with steps from PET-MAD (94 atoms): 748 s on 8 vCPUs (Intel Xeon).", "r²SCAN relaxations and responses to fields and strains, for 3 phases, in our DFT code (94 atoms): 126 s on one H100.", "the phases relaxed again in PBEsol, in our DFT code, with steps from PET-MAD (94 atoms): 370 s on 8 vCPUs (AMD EPYC).", "PBEsol relaxations and responses to fields and strains, for 3 phases, in our DFT code (94 atoms): 101 s on one H100.", "the phases relaxed again in LDA, in our DFT code, with steps from PET-MAD (94 atoms): 271 s on 8 vCPUs (Intel Xeon).", "LDA relaxations and responses to fields and strains, for 3 phases, in our DFT code (94 atoms): 93 s on one H100.", "HSE06 single points in our DFT code, with a search for lower electronic states (94 atoms): 84 s on one H100."]}